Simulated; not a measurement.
{"formula": "CuMgVO4", "space_group": "Cmcm", "property": "point defect", "of": {"defect": "Mg on Cu's site"}, "method": {"name": "HSE06 supercell at one k-point, with the atoms held where r²SCAN left them after a search in PBEsol, and corrected for its size", "program": "VASP 6.6.1, with our DFT code for the band gap and the permittivities, and pydefect 0.10.1 for the correction"}, "notes": ["Charges from +1 to −1 were calculated, in a supercell of 84 atoms whose images lie 9.6 Å apart. There, at one mean-value k-point, away from Γ, VASP relaxed 13 defect structures with PBEsol, and then, with r²SCAN, the best at each charge that the defect held. A relaxation stops, often at its first step in the second functional, once it is predicted to gain under 4 meV more in the first or 8 meV in the second, and that gain is counted. One that runs out of steps may have up to 50 meV left. The size correction (after Kumagai and Oba) uses a static permittivity of 9.6 to 16.5 by axis.", "Only the nearest neighbours are listed, so longer bonds may be left out.", "In such a compound of V, HSE06's gap may be too wide as well as too narrow, and the levels' depths err with it.", "The remaining notes are on the crystal's structure and ground state.", "r²SCAN binds monovalent Cu in oxides too weakly against divalent Cu and the metal, by about 0.1 eV for each Cu atom in our test against measurement. So it makes Cu₂O unstable against CuO and Cu, though the real one is stable.", "r²SCAN puts Cu's and Ag's filled d levels too high, so such a compound's gap is typically 0.8 to 1.5 eV too narrow, and can close."], "caution": "Some of these results are doubtful; see the notes after them.", "values": {"host_band_gap_eV": 2.64, "stable_charges": [1, 0], "further_charges_may_be_stable": true, "transition_levels": [{"charges": "+1/0", "above_valence_band_eV": 1.26, "below_conduction_band_eV": 1.38}]}, "structure": {"cell": {"a": 5.7, "b": 8.624, "c": 6.246}, "sites": [["Cu", "4c", 0, 0.3362, 0.25], ["Mg", "4a", 0, 0, 0], ["V", "4c", 0, 0.6436, 0.25], ["O", "8f", 0, 0.2412, 0.5299], ["O", "8g", 0.2479, 0.0231, 0.25]], "relaxed_in": "r²SCAN", "starting_structure": "a calculated one from the Materials Project"}, "ground_state": {"method": "r²SCAN", "program": "our DFT code", "energy_above_hull_meV_per_atom": 19, "magnetic_order": "none"}, "notes_on_the_results": {"notes": ["VASP then ran HSE06 on two of the defect's structures and on the perfect cell, with the atoms held. Those are the states that were stable in r²SCAN or might become so, and the hybrid hasn't tested any other charge. The valence-band top is the perfect cell's highest level, moved by r²SCAN's step from its k-point to the true top, and the gap of 2.6 eV is HSE06's by our DFT code.", "As the Fermi level rises through the gap, the defect's charge goes from +1 to 0. (+1/0) lies 1.26 eV above the valence-band top and 1.38 eV below the conduction-band bottom. No negative state was found to be stable in the gap.", "Counting from the valence-band top, the study from r²SCAN's energies, in the same gap, has (+1/0) at 1.73 eV.", "At a charge of +1, it has 4 O at 1.93 to 2.11 Å, where Cu had 4 O at 1.93 to 2.16 Å. At a charge of 0, with one unpaired electron and 87% of the atoms' spin on one V, it has 4 O at 1.95 to 1.98 Å, where Cu had 4 O at 1.93 to 2.16 Å.", "At a charge of −1 the extra electrons spread widely from each of the search's usual starting structures that settled in PBEsol, whose conduction band lies too low. A DX centre isn't ruled out."], "on_the_method": {"known_error": "This sort of defect wasn't checked systematically, but donors' levels deeper than 0.1 eV were 0.3 eV from measured ones on average, and anion vacancies' 0.5 eV."}}, "run_times": {"this_property": ["Our DFT code, r²SCAN single point (14 atoms, 60 k-points): 9 s on 4 vCPUs (AMD EPYC).", "Our DFT code, HSE06 single point with band energies (14 atoms, 180 k-points, bands at 3 k-points): 1.7 min on 16 vCPUs (AMD EPYC).", "Our DFT code, r²SCAN single point with band energies (14 atoms, 180 k-points, bands at 4 k-points): 14 s on 4 vCPUs (AMD EPYC).", "Our DFT code, r²SCAN DFPT Γ-point phonons, permittivity and Born charges with their ground state (14 atoms, 128 k-points, further k-points of its own for the field's response): 36 s on 16 vCPUs (AMD EPYC).", "pydefect, finite-size charge corrections, 12 runs: 2 to 3 s each on 4 vCPUs (AMD EPYC), summing to 27 s.", "Its runs, timed or not, include those on the perfect crystal, and the semilocal search for the defect's structures."]}}